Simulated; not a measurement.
{"formula": "AgCuHgSiS4", "space_group": "I-4", "property": "lattice thermal conductivity", "of": {"temperature_K": 600}, "method": {"name": "the phonons' Boltzmann equation with three-phonon, four-phonon and isotope scattering, and wave-like tunnelling between branches, on forces from r²SCAN", "program": "The DFT code, phono3py 4.13 and FourPhonon 1.3, with our own scripts for the force constants", "known_error": "In our tests near 300 K, some in PBEsol, crystals that were too anharmonic for this method or had imaginary modes came out at 0.3 to 4 times the measured value."}, "notes": ["Ag and Cu are ordered here on sites with like surroundings, over which a real sample may mix them at random. The conductivity is the ordered model's. Scattering by disorder is left out, so the disordered alloy's may be several times lower, above all where it mixes unlike masses.", "Wavevectors q are in the reciprocal axes of the conventional cell.", "The values leave out spin–orbit coupling.", "The remaining notes are on the crystal's structure and ground state.", "r²SCAN puts Cu's and Ag's filled d levels too high, so such a compound's gap is typically 0.6 to 1.1 eV too narrow, and can close."], "caution": "Some of these results are doubtful; see the notes after them.", "structure": {"cell": {"a": 5.574, "c": 10.657}, "sites": [["Ag", "2a", 0, 0, 0], ["Cu", "2b", 0, 0, 0.5], ["Hg", "2c", 0, 0.5, 0.25], ["Si", "2d", 0, 0.5, 0.75], ["S", "8g", 0.197, 0.2662, 0.6277]], "relaxed_in": "r²SCAN", "starting_structure": "a calculated one from the Open Quantum Materials Database"}, "values": {"conductivity_W_per_m_K": null}, "ground_state": {"method": "r²SCAN", "program": "dft", "energy_above_hull_meV_per_atom": 7, "magnetic_order": "none"}, "notes_on_the_results": {"notes": ["The conductivity isn't settled, since in displacements as large as thermal motion's at 600 K the cubic forces are 30.7% of the harmonic ones, and we trust force constants of the lattice at rest only up to 30%. The fitted force constants give no imaginary phonon.", "Its phonons' widths are on average 12.0% of their frequencies, where we trust this perturbation theory only up to 8%. The solution itself came to 0.46 W/(m K), as a mean over directions. That and the figures below may be far off, and count as no values. In our tests, crystals that were too anharmonic mostly came out at 0.4 to 0.9 times their measured conductivities, but CuI at 4 times. The force constants were fitted to the forces in 178 randomly displaced supercells, with Born charges found by perturbation theory with r²SCAN.", "By direction, the solution came to 0.51 W/(m K) in the plane of a and b, and 0.34 along c.", "The heat capacity is 1.94 MJ/(m³ K). In displacements as large as classical thermal motion's, the cubic forces are 31% of the harmonic ones. The strongest bonds set that figure, which says little of a loosely held atom. Over all the modes, most of which carry little heat, the phonons' widths are on average 12.0% of their frequencies. Four-phonon collisions make 38% of the scattering of those that carry the heat.", "Half of the heat is carried by phonons below 25 cm⁻¹, and nine tenths below 156, in a spectrum that reaches 514 and whose widest gap runs from 382 to 469. Half is carried by free paths of over 5.3 nm, in modes that hold 0.57% of the heat capacity. Half is carried by phonons that are faster than 1.5 km/s, and half by those that live longer than 4.1 ps. These medians follow whichever modes still carry the heat, so more scattering can raise them.", "By frequency, in steps of 50 cm⁻¹ from zero, the shares of the heat are 77, 12, 2, 3, 2 and 3%, with 2% above 300. By branch, counted from the lowest at each wavevector, the first 6 carry 27, 30, 11, 5, 7 and 5%, and the other 18 together 16%.", "These are the 8 modes with the largest shares of the heat on this mesh of 1,210 wavevectors, each with its number of equivalent wavevectors, its frequency, speed and lifetime, and their joint share: branch 2 at q = (1/11, 0, 0), ×4, 12 cm⁻¹, 2.2 km/s, 25 ps, 7.2%; branch 1 at q = (1/11, 0, 1/5), ×8, 13 cm⁻¹, 1.6 km/s, 15 ps, 4.3%; branch 3 at q = (1/11, 0, 0), ×4, 23 cm⁻¹, 4.0 km/s, 4.4 ps, 4.2%; branch 2 at q = (1/11, 0, 1/5), ×8, 19 cm⁻¹, 2.1 km/s, 7.2 ps, 3.7%; branch 1 at q = (1/11, 0, 0), ×4, 11 cm⁻¹, 2.0 km/s, 14 ps, 3.3%; branch 1 at q = (1/11, 1/11, 0), ×4, 12 cm⁻¹, 1.6 km/s, 23 ps, 3.0%; branch 2 at q = (1/11, 1/11, 1/5), ×8, 18 cm⁻¹, 1.5 km/s, 13 ps, 2.9%; branch 1 at q = (1/11, 1/11, 1/5), ×8, 15 cm⁻¹, 1.6 km/s, 9.5 ps, 2.5%. The modes nearest Γ also stand for the longer waves that the mesh misses, so their shares, and those of the lowest frequencies, depend on the mesh. The four-phonon rates are sampled at random, so the lifetime and share of a mode that is scattered mostly that way can be far off.", "It would be 55% higher without four-phonon scattering, the same with one isotope of each element, and the same by relaxation times, which treat every collision as resisting the flow. Tunnelling between modes gives 48% of it, or 0.22 W/(m K), which is left out of the shares of the heat above. Our own correction for the longest sound waves, which phono3py's mesh samples poorly, gives 7% of the conductivity. In grains of 100 nm, whose walls scatter every phonon, it is 0.43 W/(m K), or 93% as much. Of the heat in those grains, tunnelling aside, half is carried below 29 cm⁻¹ and nine tenths below 166, and the lowest three branches carry 63%. With the bulk crystal's tunnelling, the conductivity within such a grain is 0.48 W/(m K) along a, 0.48 along b and 0.33 along c. Tunnelling isn't calculated again for the mean values without four-phonon scattering, with one isotope of each element and in grains, but is held at 0.22 W/(m K).", "By the fitted force constants, the lowest optical mode at Γ is 33 cm⁻¹, moving the atoms mostly perpendicular to c, with 45% of its kinetic energy on Hg, 34% on Ag and 11% on S; and the lowest mode of the waves that double the cell, at the zone-boundary point q = (0, 0, 1), is 30 cm⁻¹, moving the atoms mostly perpendicular to c, with 77% of its kinetic energy on Hg and 13% on Ag. Under 40 cm⁻¹ the fit can be off by tens of cm⁻¹, and can hide a weak instability.", "At 600 K its phonons are strongly damped. Heat then also shifts their frequencies, which is left out, and can change the value by a third or more.", "A separate calculation of its harmonic spectrum, by frozen waves, found no imaginary mode at its own wavevectors."]}, "run_times": {"this_property": ["Drawing of randomly displaced supercells: 1 s on 4 vCPUs (AMD EPYC).", "r²SCAN single point, 58 runs: from 8 s (40 atoms, 9 k-points) to 35 s (40 atoms, 12 k-points) on 16 vCPUs, summing to 12 min.", "r²SCAN single point, 124 runs: from 12 s (24 atoms, 12 k-points) to 37 s (40 atoms, 2×2×2 k-mesh) on 4 vCPUs (AMD EPYC), summing to 49 min.", "r²SCAN DFPT permittivity and Born charges with their ground state (8 atoms, 245 k-points, 980-point k-mesh for the density and further k-points of its own for the field's response): 59 s on 16 vCPUs (AMD EPYC).", "phono3py and FourPhonon, phonon Boltzmann transport with three-phonon scattering and randomly sampled four-phonon processes, after a fit of force constants to given forces (8 atoms, 1,210 three-phonon q-points): 2.1 min on 16 vCPUs (AMD EPYC).", "Together these used 7.3 vCPU-hours."]}}